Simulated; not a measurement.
{"formula": "Na3NdSc2Te6", "space_group": "C2/m", "property": "point defect", "of": {"defect": "Na on Nd's site"}, "method": {"name": "r²SCAN+rVV10 supercell at one k-point, searched from several starting structures in PBEsol, corrected for its size, and set against HSE06's band edges", "program": "VASP 6.6.1, with our DFT code for the band edges and the permittivity, and pydefect 0.10.1 for the correction", "known_error": "This sort of defect wasn't checked systematically, but donors' levels deeper than 0.1 eV were 0.4 eV from measured ones on average, and anion vacancies' 0.6 eV, and localised holes were up to 0.8 eV too deep; formation energies were 0.5 eV off for Schottky and Frenkel pairs, nearly all in halides, and a like calculation of neutral oxygen vacancies was 0.8 eV off."}, "notes": ["Charges from 0 to −2 were calculated, in a supercell of 48 atoms whose images lie 11.7 Å apart. There, at one mean-value k-point, away from Γ, VASP relaxed nine defect structures with PBEsol, and then, with r²SCAN+rVV10, the best at each charge that the defect held. A relaxation stops, often at its first step in the second functional, once it is predicted to gain under 4 meV more in the first or 8 meV in the second, and that gain is counted. One that runs out of steps may have up to 50 meV left. The size correction (after Kumagai and Oba) uses a static permittivity of 10.4 to 19.8 by axis.", "Only the nearest neighbours are listed, so longer bonds may be left out.", "The remaining notes are on the crystal's structure and ground state.", "Nd is calculated as trivalent, with its 4f electrons held in the core, so their moment and levels are left out. Its PAW file is pslibrary's, regenerated with an added f projector that was set by agreement with VASP.", "Without spin–orbit coupling, a narrow gap in r²SCAN+rVV10 of a compound of Sb, Te, Hg or Tl can be too wide as well as too narrow.", "With spin–orbit coupling a gap in r²SCAN+rVV10 is usually too narrow, so it needn't be nearer the real one than the gap without.", "The ground state's values with spin–orbit coupling are our DFT code's without it, plus the changes that VASP finds in r²SCAN, since our DFT code can't add it with our PAW files that hold 4f electrons in the core."], "caution": "Some of these results are doubtful; see the notes after them.", "values": {"host_band_gap_eV": 1.52, "stable_charges": [0, -1, -2], "further_charges_may_be_stable": true, "transition_levels": [{"charges": "0/-1", "above_valence_band_eV": null, "below_conduction_band_eV": null}, {"charges": "-1/-2", "above_valence_band_eV": 0.15, "below_conduction_band_eV": 1.37}], "formation_energy_with_fermi_level_at_valence_band_top_eV": {"0": null, "-1": 1.19, "-2": 1.34}, "formation_energy_with_fermi_level_in_mid_gap_eV": -0.18, "growth_for_these_energies": {"favours_the_defect": "most", "chemical_potentials_from_elements_at_0_K_eV": {"Na": -1.61, "Nd": -4.52}, "in_equilibrium_with": ["the phases into which the crystal would decompose, in its place", "solid NaNdTe₂ (structure by analogy)", "solid Na₂Te from the Materials Project", "solid NaTe₃ from the Materials Project"]}, "opposite_growth": {"chemical_potentials_from_elements_at_0_K_eV": {"Na": -0.45, "Nd": -1.05}, "in_equilibrium_with": ["the phases into which the crystal would decompose, in its place", "solid NaNdTe₂ (structure by analogy)", "solid Na₃Nd₅Te₈ from Alexandria"], "adds_to_formation_energy_eV": 2.31}, "unpaired_electrons_outside_4f_shells": {"-1": 1, "-2": 0}}, "structure": {"cell": {"a": 7.481, "b": 12.965, "c": 7.824, "beta": 108.7}, "sites": [["Na", "2a", 0, 0, 0], ["Na", "4g", 0, 0.3402, 0], ["Nd", "2d", 0, 0.5, 0.5], ["Sc", "4h", 0, 0.1679, 0.5], ["Te", "4i", 0.2237, 0, 0.7283], ["Te", "8j", 0.2468, 0.1761, 0.2702]], "relaxed_in": "r²SCAN+rVV10", "starting_structure": "a calculated one from the Alexandria database"}, "ground_state": {"method": "r²SCAN+rVV10", "program": "our DFT code", "energy_above_hull_meV_per_atom": 12, "magnetic_order_without_4f_moments": "none"}, "notes_on_the_results": {"notes": ["Aligned by the mean electrostatic potential, HSE06's valence-band top lies 0.20 eV below r²SCAN+rVV10's, and its conduction-band bottom 0.22 eV above r²SCAN+rVV10's, whose gap is 1.10 eV with the supercell's settings. These values leave out spin–orbit coupling, which narrows the ground state's gap by 0.28 eV. The 4f electrons of Nd are held in the core, so any band edge, level or trapping that they would bring is left out. Unless it is said below, a deep level stays put while those edges move, so its depth changes by that edge's shift.", "The level (0/−1) isn't given: a further hole may well be held like the one before it, but this method can't show how deeply. At the level (−1/−2) the hole is localised on a pair of Te that were 4.30 Å apart, though it is at the point of spreading. Its energy is taken from the orbital that it empties, in the distorted cell with that orbital filled, since r²SCAN would spread it out, and moves with the valence-band top from r²SCAN to HSE06. In our tests holes that spread this far over their neighbours came out 0.2 to 0.3 eV too deep in a cell of the usual size. So this acceptor may really be shallow. It isn't known whether the defect can turn positive.", "At a charge of −2, it has 6 Te at 3.15 Å, where Nd had 6 Te at 3.14 Å. At a charge of −1 the defect has the localised hole. It is shared by two Te, which close from 4.30 to 3.89 Å and hold 32% and 20% of its orbital.", "At a charge of 0 it or the atoms near it can rearrange, but the best such structure that was found misses being stable by 0.13 eV where it comes nearest: it has 6 Te at 2.93 to 3.22 Å, where Nd had 6 Te at 3.14 Å, and lies 0.5 Å off the site, and 2 Te atoms have moved 0.7 Å towards the defect's site, and two Te have formed a bond of 2.90 Å.", "These energies put the crystal 12 meV per atom above its competing phases of other formulas, which is within the functional's error, so it is taken as level with them, which narrows the chemical potentials' range or fixes them.", "These further numbers aren't settled. By r²SCAN+rVV10's own states, at 0 and −2, without the trapped one, (0/−2) lies 0.02 eV above the valence-band top. The distortion that traps the hole costs 0.42 eV, so that its light would peak at 0.95 eV.", "These numbers aren't settled, and are only for information. With the Fermi level at the valence-band top, the formation energy came out at 1.16 eV or less at a charge of 0. A bound isn't a run's energy, but that of the next charge with a weakly bound carrier added.", "With the Fermi level less than 0.85 eV below the conduction-band bottom its energy is below zero, so it would form until it had pushed the Fermi level back.", "The remaining notes are on the crystal's structure and ground state.", "The ground state's band edges weren't searched for again with spin–orbit coupling, so its gap with that may be too wide."]}, "run_times": {"this_property": ["Our DFT code, r²SCAN single point, 2 runs (12 atoms): 13 s (3×3×3 k-mesh) and 31 s (108 k-points) on 4 vCPUs (Intel Xeon).", "Our DFT code, r²SCAN single point with band energies (12 atoms, 3×3×3 k-mesh, bands at 69 k-points): 12 s on 16 vCPUs (Intel Xeon).", "Our DFT code, r²SCAN single point with band energies, 3 runs (12 atoms): from 18 s (3×3×3 k-mesh, bands at 15 k-points) to 25 s (3×3×3 k-mesh, bands at 32 k-points) on 4 vCPUs (Intel Xeon), summing to 62 s.", "Our DFT code, HSE06 single point with band energies (12 atoms, 45 k-points, bands at 4 k-points): 3.9 min on 16 vCPUs (Intel Xeon).", "Our DFT code, r²SCAN DFPT Γ-point phonons, permittivity and Born charges with their ground state (12 atoms, 45 k-points, 96-point k-mesh for the field's response in a reduced basis): 13 min on 16 vCPUs (AMD EPYC).", "Our DFT code, r²SCAN DFPT permittivity and Born charges with their ground state (12 atoms, 180 k-points, 640-point k-mesh for the field's response in a reduced basis): 23 min on 16 vCPUs (Intel Xeon).", "pydefect, finite-size charge corrections, 11 runs: 2 to 5 s each on 4 vCPUs, summing to 32 s.", "Its runs, timed or not, include those on the perfect crystal, and any on an element, but not those behind its hull of competing phases."]}}